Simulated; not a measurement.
{"formula": "RaRuTeO6", "space_group": "P312", "property": "band gap", "method": {"name": "HSE06, without phonons or spin–orbit coupling", "program": "dft", "known_error": "In our one test on a magnet of a 4d or 5d metal HSE06's gap was about 2 eV wider than the measured one, and in 44 magnetic insulators of 3d metals it missed by 0.7 eV on average."}, "notes": ["Whether the gap is direct is judged in the zone of the magnetic cell, which is twice as large as the crystal's primitive cell and folds its bands.", "Spin–orbit coupling, which is left out, may change this gap.", "The remaining notes are on the crystal's structure and ground state.", "Nearly all the compounds of Ra from which the hull is built are copies of like elements' compounds, so a missing competing phase is likelier than usual.", "The magnetic orders were compared without spin–orbit coupling, which is strong on Ru, and can change which is lowest.", "r²SCAN can choose the wrong magnetic order, or give one to a crystal that really has none."], "values": {"band_gap_eV": 2.22, "gap_type": "indirect", "least_direct_gap_eV": 2.26, "band_gap_with_spin_orbit_eV": null}, "structure": {"cell": {"a": 5.289, "c": 5.94}, "sites": [["Ra", "1a", 0, 0, 0], ["Ru", "1d", "1/3", "2/3", 0.5], ["Te", "1f", "2/3", "1/3", 0.5], ["O", "6l", 0.3936, 0.0064, 0.6866]], "relaxed_in": "r²SCAN", "starting_structure": "a guess, made by putting other elements into another crystal's structure, with its cell estimated from like compounds, by learned potentials and a fit to DFT's volumes"}, "ground_state": {"method": "r²SCAN", "program": "dft", "energy_above_hull_meV_per_atom": 0, "band_gap_eV": 0.75, "band_gap_with_spin_orbit_eV": 0.7, "magnetic_order": "antiferromagnetic"}, "notes_on_the_results": {"notes": ["HSE06 with spin–orbit coupling isn't set up here for magnets. The change that the coupling makes in r²SCAN would leave a gap of 2.16 eV, but what it does to this partly filled shell there needn't hold in HSE06."]}, "run_times": {"this_property": ["HSE06 single point with band energies (18 atoms, 32 k-points, bands at 1 k-point, spin-polarised): 42 s on 32 vCPUs (Intel Xeon)."]}}